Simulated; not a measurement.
{"material": "amorphous SiO₂/largely crystalline HfO₂ with an oxide layer of 50% Ba and 50% Tl, at 10.9×10¹⁴ cations/cm²", "family": "thinner and thicker dipole layers between amorphous silica and largely crystalline hafnia", "design": {"dopant": "Tl", "codopant": "Ba", "share": 50, "cations": 12}, "added_cations_1e14_per_cm2": {"Ba": 5.44, "Tl": 5.44}, "method": "Learned potentials made this structure. NEP89 quenched the two films, and PET-MAD relaxed them, and then, with every mass set to 25 u, melted the middle of the stack at 5000 K, held it at 3200 K for 4.5 ps, cooled it to 1400 K in 9 ps and then to 100 K, and relaxed it. r²SCAN at 500 eV (PAW, Γ point, dipole correction) then relaxed it for up to 12 steps, towards 0.12 eV/Å. Atoms tagged 0 stayed where the potentials put them, and those tagged 2 moved as one body. The undoped stacks' and crystalline oxides' values were calculated beforehand in the DFT code, with the same PAW files. A threshold shift is the vacuum step of a blank, which is the same stack with a layer of HfO₂, less this stack's. The blank's layer has as many cations as this one. What HSE06 adds to the blank is taken from a blank with eight. No cell was tested for whether bonds still join the silica to the hafnia.", "check_against_measurements": "At this dose the method failed its check. With La, Al and Y, mean shifts from the blank were 0.37 V off, where predicting no shift gives 0.29, though the three came out in the measured order. From the stack with no layer, which wasn't the check's zero, they were 0.20 V off. The measured values were interpolated or scaled from other doses, and the other elements and quantities are unchecked at this one. No measured shift was compared for Ba. No measured shift was compared for Tl.", "limits": "There is no silicon channel, gate metal or fixed charge, and the layer was put at the interface by hand. The potentials have no explicit long-range electrostatics. PET-MAD's energies favour large dipoles more than r²SCAN's do, so it probably exaggerates differences between layers. The slab's free faces can set its gap. The melt's height is fixed by an assumed volume for each oxide, which the added thickness mostly repeats.", "note": "This is one small glass. Its step scatters from glass to glass by 0.6 to 1.2 V, depending on the layer, so only the mean of many is a prediction. A state's shares are as the DFT code divides it among the atoms, and another division would give other shares.", "zero_of_the_shifts": "The blank only adds HfO₂ to HfO₂, which should shift nothing, yet its vacuum step lies 0.41 ± 0.05 V from that of the stack with no layer, for an unknown cause. So the zero of these shifts is unsure by about that much, and those from the blank were mostly more negative than the measured ones.", "threshold_shift_of_all_cells_V": {"mean": -1.543, "standard_error": 0.081, "cells": 124, "mean_from_the_stack_with_no_layer": -1.138}, "r2SCAN": {"vacuum_step_hafnia_less_silica_eV": 1.161, "slab_gap_eV": 2.584, "highest_filled_state_shares": {"O": 0.75, "Si": 0.0, "Hf": 0.04, "Ba": 0.02, "Tl": 0.19}, "lowest_empty_state_shares": {"O": 0.43, "Si": 0.14, "Hf": 0.01, "Ba": 0.04, "Tl": 0.38}, "threshold_shift_V": -1.722, "largest_force_left_eV_per_angstrom": 0.101, "dopants": {"Ba": {"effective_coordination_number": 5.01, "oxygen_bond_angstrom": 2.675, "share_of_its_oxygens_on_Si": 0.74, "share_of_its_oxygens_on_Hf": 0.39}, "Tl": {"effective_coordination_number": 2.68, "oxygen_bond_angstrom": 2.489, "share_of_its_oxygens_on_Si": 0.5, "share_of_its_oxygens_on_Hf": 0.5}}, "Si_O_Si_bridges": 41, "oxygens_on_one_Si": 14, "O_O_bonds": 0}, "structure_from_the_learned_potentials": {"cell_angstrom": [10.5, 10.5, 31.0], "elements": "O O Si Si Si O O O Si O O Si O O Si O Si O Si Si O O O O O Si O Si O O O O Si O Si Si O O Si O O O O Si O O O O O O Si O O Si O O O O O O Si O Si O Si Si O O O Si Si O O O O O O O Hf O O Hf O Hf O Hf Hf O Hf O Hf Hf O O Hf O O O Hf O O O O O O Hf O O Hf O O Hf O O Hf O Hf O Hf O Hf Hf Hf O Hf O Hf O O O Hf O O O O O O O O O Hf O O Hf O O O Ba Tl Ba O O Ba Ba Tl Tl Tl O O Tl Ba Tl O O Ba", "tags": "111000111001100110111010000111100000001000100111101011110011111010111000221111211121221112211211222122211221112111112111122122111212121122111112111111111111111111111", "positions_angstrom": [[9.682, 6.802, 11.244], [7.894, 2.268, 10.221], [0.755, 7.039, 10.843], [5.177, 0.056, 6.862], [10.236, 8.836, 7.248], [8.065, 0.122, 8.561], [3.369, 4.612, 13.229], [3.798, 0.109, 10.308], [10.085, 9.46, 15.241], [1.141, 4.42, 7.641], [4.697, 5.555, 5.681], [3.117, 6.127, 12.78], [0.764, 9.554, 16.367], [2.021, 5.082, 5.277], [1.091, 3.98, 6.075], [5.235, 8.412, 10.186], [8.222, 6.329, 10.707], [6.965, 6.523, 6.825], [7.978, 0.675, 10.06], [4.585, 3.955, 9.249], [1.078, 6.412, 9.367], [5.476, 10.496, 8.425], [8.047, 6.856, 9.202], [4.266, 1.364, 6.463], [8.49, 2.088, 6.832], [3.159, 6.142, 5.807], [2.283, 10.496, 5.491], [5.273, 10.003, 9.933], [1.784, 6.345, 11.841], [1.334, 0.72, 10.282], [7.058, 7.057, 11.62], [9.384, 10.019, 6.452], [2.674, 8.983, 6.005], [4.204, 9.258, 6.582], [2.622, 1.268, 6.475], [8.585, 3.684, 6.488], [8.774, 4.814, 7.669], [2.877, 6.382, 7.394], [2.794, 1.144, 9.519], [6.706, 0.15, 6.256], [2.934, 7.616, 5.123], [1.292, 8.655, 6.837], [8.094, 4.745, 10.831], [8.154, 0.487, 6.983], [1.854, 2.555, 5.897], [9.326, 0.069, 10.836], [3.259, 4.888, 9.415], [5.042, 6.293, 16.302], [4.449, 6.499, 11.851], [9.471, 7.399, 7.055], [9.71, 6.414, 15.168], [7.084, 4.106, 5.898], [6.823, 2.672, 19.325], [7.13, 3.447, 11.111], [6.618, 0.047, 10.744], [10.159, 5.13, 14.281], [10.009, 3.853, 5.642], [5.543, 4.683, 8.045], [6.089, 5.206, 18.532], [0.906, 8.692, 10.984], [0.248, 9.956, 10.179], [0.201, 6.4, 16.493], [5.496, 7.701, 11.643], [2.164, 1.002, 8.035], [5.0, 5.026, 17.329], [2.068, 5.464, 8.458], [5.65, 3.782, 10.458], [3.74, 2.486, 9.344], [7.122, 3.125, 12.654], [8.352, 6.4, 7.687], [6.032, 5.204, 6.571], [10.206, 9.215, 8.828], [9.311, 3.358, 24.232], [1.805, 10.219, 23.613], [4.235, 8.64, 18.34], [10.019, 0.034, 14.045], [0.099, 8.509, 21.914], [2.916, 8.13, 22.153], [3.247, 8.619, 24.062], [7.5, 6.754, 20.52], [7.577, 4.54, 22.278], [8.996, 8.229, 20.659], [9.889, 8.702, 25.877], [5.863, 3.814, 23.132], [1.836, 1.624, 25.538], [3.016, 1.582, 23.875], [2.25, 1.486, 19.806], [4.946, 5.764, 23.071], [8.463, 1.632, 20.218], [4.065, 3.401, 24.028], [8.622, 1.44, 24.028], [0.512, 10.459, 21.953], [9.7, 10.381, 20.249], [6.746, 4.775, 24.773], [5.912, 0.007, 22.908], [2.368, 6.916, 19.889], [9.702, 7.052, 23.991], [7.148, 7.765, 25.803], [5.873, 6.639, 24.852], [0.938, 3.1, 19.927], [9.816, 10.194, 23.737], [1.44, 3.574, 23.739], [1.916, 8.67, 25.692], [6.784, 2.088, 23.6], [8.786, 9.708, 16.222], [0.562, 6.945, 25.452], [1.659, 6.834, 23.753], [1.812, 1.703, 21.956], [6.053, 7.463, 21.88], [2.411, 5.0, 21.784], [1.828, 5.05, 25.761], [5.201, 1.993, 20.388], [8.863, 8.579, 18.673], [8.111, 6.475, 15.451], [9.911, 10.149, 17.993], [3.564, 3.073, 19.756], [8.655, 5.262, 23.993], [8.989, 3.568, 20.362], [0.388, 3.461, 21.801], [5.425, 4.06, 21.071], [1.196, 6.782, 21.619], [2.959, 5.195, 24.053], [0.447, 3.407, 25.433], [8.814, 1.269, 18.214], [8.318, 8.562, 24.398], [9.831, 1.442, 25.72], [3.622, 8.776, 20.192], [10.266, 5.228, 22.376], [5.196, 3.707, 16.389], [7.315, 10.355, 24.396], [3.633, 5.225, 20.105], [9.852, 5.233, 25.773], [1.926, 10.025, 20.477], [5.332, 8.41, 23.615], [7.356, 6.86, 23.44], [5.266, 9.287, 21.269], [3.877, 6.786, 25.113], [4.243, 0.043, 24.3], [6.9, 0.922, 21.207], [9.646, 1.708, 22.133], [7.261, 4.668, 20.228], [7.701, 8.924, 22.167], [4.585, 1.545, 22.263], [0.623, 10.292, 25.326], [10.02, 7.969, 14.494], [1.765, 2.348, 14.59], [4.813, 6.802, 20.46], [6.221, 5.124, 14.29], [10.478, 3.025, 17.714], [6.586, 7.96, 17.533], [10.241, 6.745, 20.198], [2.954, 7.064, 14.073], [2.125, 4.611, 15.506], [10.072, 2.629, 13.448], [9.317, 5.817, 18.241], [2.89, 9.338, 13.278], [6.19, 1.607, 17.043], [3.495, 5.13, 18.024], [5.478, 8.753, 12.827], [3.59, 2.269, 12.982], [7.973, 9.208, 13.136], [2.684, 0.771, 16.124], [4.097, 0.595, 19.508], [1.14, 0.936, 18.191], [2.611, 7.589, 16.909]]}, "structure_after_r2SCAN": {"cell_angstrom": [10.5, 10.5, 31.0], "elements": "O O Si Si Si O O O Si O O Si O O Si O Si O Si Si O O O O O Si O Si O O O O Si O Si Si O O Si O O O O Si O O O O O O Si O O Si O O O O O O Si O Si O Si Si O O O Si Si O O O O O O O Hf O O Hf O Hf O Hf Hf O Hf O Hf Hf O O Hf O O O Hf O O O O O O Hf O O Hf O O Hf O O Hf O Hf O Hf O Hf Hf Hf O Hf O Hf O O O Hf O O O O O O O O O Hf O O Hf O O O Ba Tl Ba O O Ba Ba Tl Tl Tl O O Tl Ba Tl O O Ba", "tags": "111000111001100110111010000111100000001000100111101011110011111010111000221111211121221112211211222122211221112111112111122122111212121122111112111111111111111111111", "positions_angstrom": [[9.703, 6.778, 11.21], [7.873, 2.241, 10.229], [0.762, 7.056, 10.823], [5.177, 0.056, 6.862], [10.236, 8.836, 7.248], [8.065, 0.122, 8.561], [3.224, 4.388, 12.922], [3.794, 0.099, 10.297], [10.259, 9.447, 15.112], [1.141, 4.42, 7.641], [4.697, 5.555, 5.681], [3.152, 5.951, 12.655], [0.875, 9.549, 16.295], [2.021, 5.082, 5.277], [1.091, 3.98, 6.075], [5.209, 8.382, 10.149], [8.234, 6.331, 10.697], [6.965, 6.523, 6.825], [7.968, 0.644, 10.084], [4.586, 3.942, 9.263], [1.078, 6.416, 9.343], [5.476, 10.496, 8.425], [8.054, 6.872, 9.189], [4.266, 1.364, 6.463], [8.49, 2.088, 6.832], [3.159, 6.142, 5.807], [2.283, 10.496, 5.491], [5.268, 9.981, 9.934], [1.83, 6.41, 11.798], [1.329, 0.732, 10.274], [7.065, 7.056, 11.591], [9.384, 10.019, 6.452], [2.674, 8.983, 6.005], [4.204, 9.258, 6.582], [2.622, 1.268, 6.475], [8.585, 3.684, 6.488], [8.774, 4.814, 7.669], [2.877, 6.382, 7.394], [2.79, 1.139, 9.527], [6.706, 0.15, 6.256], [2.934, 7.616, 5.123], [1.292, 8.655, 6.837], [8.096, 4.743, 10.748], [8.154, 0.487, 6.983], [1.854, 2.555, 5.897], [9.333, 0.076, 10.825], [3.255, 4.875, 9.398], [5.122, 6.343, 16.353], [4.5, 6.364, 11.749], [9.471, 7.399, 7.055], [9.822, 6.414, 14.901], [7.084, 4.106, 5.898], [6.771, 2.631, 19.235], [7.15, 3.454, 11.105], [6.604, 0.01, 10.737], [10.329, 5.111, 14.086], [10.009, 3.853, 5.642], [5.543, 4.683, 8.045], [5.904, 5.106, 18.572], [0.926, 8.698, 10.947], [0.238, 9.964, 10.187], [0.105, 6.346, 16.352], [5.485, 7.634, 11.59], [2.164, 1.002, 8.035], [4.923, 5.015, 17.274], [2.068, 5.464, 8.458], [5.662, 3.762, 10.447], [3.736, 2.479, 9.328], [7.162, 3.184, 12.655], [8.352, 6.4, 7.687], [6.032, 5.204, 6.571], [10.206, 9.215, 8.828], [9.257, 3.347, 24.17], [1.752, 10.208, 23.551], [4.021, 8.686, 18.285], [10.104, 0.005, 13.921], [0.054, 8.476, 21.843], [2.871, 8.118, 22.088], [3.194, 8.608, 24.0], [7.435, 6.733, 20.44], [7.539, 4.512, 22.22], [8.965, 8.204, 20.587], [9.836, 8.691, 25.815], [5.808, 3.798, 23.095], [1.782, 1.613, 25.476], [2.963, 1.571, 23.813], [2.192, 1.501, 19.778], [4.909, 5.767, 22.992], [8.401, 1.588, 20.143], [4.011, 3.39, 23.966], [8.569, 1.428, 23.966], [0.438, 10.437, 21.907], [9.638, 10.353, 20.185], [6.693, 4.764, 24.711], [5.855, -0.0, 22.858], [2.32, 6.89, 19.816], [9.648, 7.041, 23.929], [7.095, 7.754, 25.741], [5.819, 6.628, 24.79], [0.892, 3.106, 19.876], [9.762, 10.183, 23.675], [1.387, 3.563, 23.677], [1.863, 8.659, 25.63], [6.722, 2.065, 23.536], [8.918, 9.636, 16.069], [0.509, 6.934, 25.39], [1.606, 6.823, 23.691], [1.733, 1.695, 21.897], [5.983, 7.451, 21.836], [2.411, 5.009, 21.716], [1.775, 5.038, 25.699], [5.146, 1.98, 20.332], [8.84, 8.557, 18.584], [8.196, 6.601, 14.873], [9.885, 10.129, 17.895], [3.525, 3.077, 19.67], [8.602, 5.251, 23.931], [8.935, 3.527, 20.277], [0.31, 3.431, 21.753], [5.385, 4.02, 21.036], [1.135, 6.737, 21.543], [2.906, 5.184, 23.991], [0.394, 3.396, 25.371], [8.754, 1.212, 18.122], [8.265, 8.551, 24.336], [9.778, 1.431, 25.658], [3.516, 8.81, 20.179], [10.235, 5.218, 22.3], [5.089, 3.746, 16.263], [7.262, 10.344, 24.334], [3.612, 5.215, 20.028], [9.798, 5.222, 25.711], [1.852, 10.032, 20.438], [5.279, 8.399, 23.553], [7.302, 6.85, 23.375], [5.22, 9.277, 21.188], [3.824, 6.774, 25.051], [4.19, 0.032, 24.238], [6.84, 0.908, 21.137], [9.567, 1.685, 22.061], [7.22, 4.631, 20.211], [7.649, 8.898, 22.084], [4.516, 1.531, 22.2], [0.57, 10.281, 25.264], [10.306, 7.963, 14.347], [1.816, 2.225, 14.548], [4.785, 6.836, 20.34], [6.153, 5.184, 14.236], [10.422, 3.05, 17.684], [6.313, 7.869, 18.024], [10.182, 6.704, 20.097], [3.142, 6.768, 14.044], [2.115, 4.505, 15.378], [10.179, 2.514, 13.299], [9.169, 5.895, 18.073], [2.798, 9.108, 13.362], [6.263, 1.716, 16.936], [3.4, 5.121, 17.916], [5.379, 8.647, 12.804], [3.829, 2.09, 13.282], [7.773, 8.972, 13.641], [2.759, 0.701, 16.246], [4.026, 0.59, 19.469], [1.098, 0.918, 18.158], [2.501, 7.462, 16.929]]}, "run_times": ["melt and quench of 2 cells with the learned potential PET-MAD, 64 runs (165 atoms): 3,746 to 5,618 s each on 4 vCPUs (AMD EPYC).", "r²SCAN relaxation, 124 runs (165 atoms): 135 to 843 s each on 16 vCPUs (AMD EPYC, Intel Xeon).", "HSE06 single point, 4 runs (165 atoms): 507 to 550 s each on 16 vCPUs (AMD EPYC)."]}